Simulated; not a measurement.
{"material": "Hf0.75Zr0.25O2 with Ba on 3.12% of the cation sites and compensating vacancies on 1.56% of the O sites, stress-free", "wanted": "its permittivity, stiffness and piezoelectric constants", "series": ["Fluorite oxides with 1 Ba on cation sites and 1 anion vacancy, in a cell of 32 formula units, stress-free: the host changes", "Hf0.75Zr0.25O2 with 1 X on cation sites and 1 anion vacancy, in a cell of 32 formula units, stress-free: the element X changes", "Hf0.75Zr0.25O2 with n Ba on cation sites and n anion vacancies, in a cell of 32 formula units, stress-free: the number n changes"], "method": "Plane-wave PAW DFT in our DFT code, at 0 K, in a neutral periodic cell of 32 formula units, Hf23Zr8BaO63, with a smooth cutoff centred at 570 eV (510 in HSE06). Structures were searched with the learned potential PET-MAD, and relaxed on the forces of r²SCAN+rVV10. The cations are in one fixed quasi-random arrangement. Vacancies and guest anions are on the lowest sites that a search of each stress-free phase found. The search for the tetragonal phase leans against forms in which Hf and Zr lose their eighth bond, so such a form can lie lower. The cell's edges are relaxed and its angles held, but for the monoclinic one. Values in r²SCAN, PBEsol, LDA and HSE06 are each relaxed again in that functional, on its own lattice. Gaps are between the last filled and the first empty level on four k-points that include Γ, after a search for lower electronic states. Optical permittivities and Born charges are by perturbation theory, on k-points that our DFT code refines. The ions' harmonic response, the stiffness and the Berry phases are by finite differences on the k-point (¼, ¼, ¼), and in HSE06 on those four points.", "definitions": "Permittivities are relative and at fixed strain, stiffnesses are at fixed field, and piezoelectric constants are the proper ones. All are those of one domain, with no part from moving walls, hopping defects or a change of phase. Axes 1, 2 and 3 are x, y and z, which lie along or near each cell's a, b and c. In the polar phase a is the long axis, and c points along the polarisation as counted from the fluorite structure. The tetragonal phase has a cell like the fluorite's, and its fourfold axis is that of its largest shift, which is usually a. d33f is along c, with the plane across it clamped. A mean is a third of the trace. The effective polar frequency is that at which one vibration with all the Born charges' strength would give the ions' part of the permittivity. The shifts are means along axis 3, for a field or a strain along it, and linearity is tested only there. Coordinations are Hoppe's effective ones.", "known_errors": ["Mean errors of r²SCAN+rVV10 against measurements at room temperature, with marks that were set beforehand: monoclinic and polar fluorites' static permittivity, 17% on 4 values (mark 25%); bulk yttria-stabilised zirconia's static permittivity, 21% on 4 values (mark 20%) and 44% on 1 change with doping, which misses; doped tetragonal and cubic films' static permittivity, 41% on 6 values (mark 25%), which misses; yttria-stabilised zirconia's optical permittivity, 9% on 1 value (mark 10%).", "For HfO2 and its alloys alone, the sizes were off by these amounts: static permittivity −31 to +145% (8 values).", "For ZrO2 and its alloys alone, the sizes were off by these amounts: static permittivity −11 to +27% (6 values); optical permittivity +9% (1 value).", "Laboratories differ by up to about half on these permittivities. Stiffnesses, piezoelectric constants, strained films and uncompensated vacancies weren't checked against measurements.", "Against denser k-meshes, in one or two doped cells, the semilocal permittivities, stiffnesses and e33 moved by 0.2% at most, and the shears' e by under 2%, but the one k-point splits tetragonal HfO2's two equal principal values by up to 6%.", "In 16 polar cells VASP, along our DFT code's patterns of shifts, differed on average by 2.9% in the ions' part of ε33, 3.7% in e33 and 0.6% in C33.", "In 3 doped hafnias, the standard deviation between two or three quasi-random arrangements was 0 to 2% in the monoclinic phase's mean static permittivity, 1 to 5% in the polar one's, 18 to 39% in the tetragonal one's and 7 to 43% in e33.", "In 5 doped zirconias, the standard deviation between two or three quasi-random arrangements was 0 to 1% in the monoclinic phase's mean static permittivity, 1 to 10% in the polar one's, 2 to 7% in the tetragonal one's and 3 to 32% in e33."], "doubts": ["Some of these results are doubtful; see the notes after them."], "phases": {"polar orthorhombic (Pca2₁)": {"mean_static_permittivity": {"r²SCAN+rVV10": 22.2, "r²SCAN": 23.0, "PBEsol": 23.5, "LDA": 22.2, "HSE06": 22.2}, "static_permittivity_11_22_33": {"r²SCAN+rVV10": [19.9, 23.2, 23.4], "r²SCAN": [20.5, 24.2, 24.2], "PBEsol": [21.2, 25.1, 24.4], "LDA": [20.0, 23.6, 23.0], "HSE06": [19.7, 23.2, 23.5]}, "mean_optical_permittivity": {"r²SCAN+rVV10": 4.79, "r²SCAN": 4.77, "PBEsol": 5.21, "LDA": 5.23, "HSE06": 4.46}, "e33_C_per_m2": {"r²SCAN+rVV10": -1.49, "r²SCAN": -1.34, "PBEsol": -1.41, "LDA": -1.62, "HSE06": -1.32}, "e31_C_per_m2": {"r²SCAN+rVV10": -1.58, "r²SCAN": -1.86, "PBEsol": -1.53, "LDA": -1.24, "HSE06": -1.91}, "e32_C_per_m2": {"r²SCAN+rVV10": -1.72, "r²SCAN": -1.71, "PBEsol": -1.65, "LDA": -1.63, "HSE06": -1.65}, "e15_C_per_m2": {"r²SCAN+rVV10": -0.25, "r²SCAN": -0.32, "PBEsol": -0.25, "LDA": -0.17, "HSE06": -0.34}, "e24_C_per_m2": {"r²SCAN+rVV10": 0.57, "r²SCAN": 0.56, "PBEsol": 0.61, "LDA": 0.64, "HSE06": 0.47}, "d33_pm_per_V": {"r²SCAN+rVV10": -2.4, "r²SCAN": -1.7, "PBEsol": -2.2, "LDA": -3.1, "HSE06": -1.6}, "d31_pm_per_V": {"r²SCAN+rVV10": -2.3, "r²SCAN": -3.7, "PBEsol": -2.4, "LDA": -1.0, "HSE06": -4.1}, "d32_pm_per_V": {"r²SCAN+rVV10": -3.0, "r²SCAN": -2.8, "PBEsol": -3.0, "LDA": -3.0, "HSE06": -2.5}, "d15_pm_per_V": {"r²SCAN+rVV10": -2.8, "r²SCAN": -3.8, "PBEsol": -2.9, "LDA": -1.8, "HSE06": -4.2}, "d24_pm_per_V": {"r²SCAN+rVV10": 6.2, "r²SCAN": 6.2, "PBEsol": 7.1, "LDA": 7.0, "HSE06": 5.1}, "d33f_pm_per_V": {"r²SCAN+rVV10": -4.04, "r²SCAN": -3.59, "PBEsol": -3.96, "LDA": -4.42, "HSE06": -3.46}, "C11_C22_C33_GPa": {"r²SCAN+rVV10": [380, 370, 371], "r²SCAN": [356, 370, 375], "PBEsol": [364, 356, 358], "LDA": [400, 371, 367], "HSE06": [350, 380, 383]}, "C23_C13_C12_GPa": {"r²SCAN+rVV10": [120, 111, 142], "r²SCAN": [120, 103, 131], "PBEsol": [118, 110, 138], "LDA": [123, 126, 156], "HSE06": [121, 99, 129]}, "C44_C55_C66_GPa": {"r²SCAN+rVV10": [92, 90, 124], "r²SCAN": [90, 83, 118], "PBEsol": [86, 83, 116], "LDA": [91, 92, 126], "HSE06": [93, 82, 118]}, "Hill_bulk_and_shear_moduli_GPa": {"r²SCAN+rVV10": [207, 110], "r²SCAN": [201, 107], "PBEsol": [201, 103], "LDA": [216, 109], "HSE06": [201, 107]}, "gap_eV": {"r²SCAN+rVV10": 4.28, "r²SCAN": 4.29, "PBEsol": 3.76, "LDA": 3.75, "HSE06": 5.4}, "lattice_constants_A": {"r²SCAN+rVV10": [5.263, 5.029, 5.08], "r²SCAN": [5.279, 5.043, 5.097], "PBEsol": [5.256, 5.028, 5.076], "LDA": [5.21, 4.988, 5.031], "HSE06": [5.273, 5.044, 5.095]}, "what_explains_them_in_r²SCAN+rVV10": {"volume_per_cation_site_A3": 33.62, "density_g_per_cm3": 9.231, "by_element": {"Ba": {"coordination": 7.0, "bond_A": 2.593, "bader_charge_e": 1.53, "mean_born_charge_e": 2.86, "shift_against_O_pm_per_MV_per_cm": 0.52, "shift_against_O_pm_per_percent_of_strain": -1.72}, "Hf": {"coordination": 6.7, "bond_A": 2.131, "bader_charge_e": 2.73, "mean_born_charge_e": 5.22, "shift_against_O_pm_per_MV_per_cm": 0.77, "shift_against_O_pm_per_percent_of_strain": -1.02}, "Zr": {"coordination": 6.5, "bond_A": 2.137, "bader_charge_e": 2.68, "mean_born_charge_e": 5.25, "shift_against_O_pm_per_MV_per_cm": 0.81, "shift_against_O_pm_per_percent_of_strain": -1.31}, "O": {"coordination": 3.3, "bond_A": 2.132, "bader_charge_e": -1.36, "mean_born_charge_e": -2.62}}, "largest_shear_stress_that_the_held_shape_leaves_GPa": 0.3, "anions'_mean_polar_shift_A": 0.291, "vacancies'_and_guest_anions'_sites": [{"what": "anion vacancy", "bonded_sites": ["Ba", "Hf", "Zr"], "nearest_dopant_A": 2.0}], "effective_polar_frequency_per_cm": 304, "ions'_part_of_the_permittivity_33": {"linear": 18.7, "between fields of ±1 MV/cm": 18.7}, "with_the_ions_clamped": {"e33_C_per_m2": 0.59, "C33_GPa": 430}, "ions'_part_of_e33_C_per_m2": {"linear": -2.08, "between strains of ±0.5%": -2.08}}}, "tetragonal (P4₂/nmc)": {"mean_static_permittivity": {"r²SCAN+rVV10": 35.2, "r²SCAN": 37.4, "PBEsol": 37.8, "LDA": 35.1, "HSE06": 36.1}, "static_permittivity's_principal_values": {"r²SCAN+rVV10": [29.0, 30.4, 46.2], "r²SCAN": [29.7, 32.9, 49.8], "PBEsol": [30.3, 33.4, 49.8], "LDA": [29.4, 30.4, 45.5], "HSE06": [29.1, 32.0, 47.1]}, "mean_optical_permittivity": {"r²SCAN+rVV10": 4.83, "r²SCAN": 4.81, "PBEsol": 5.25, "LDA": 5.27, "HSE06": 4.5}, "Hill_bulk_and_shear_moduli_GPa": {"r²SCAN+rVV10": [222, 60]}, "gap_eV": {"r²SCAN+rVV10": 4.5, "r²SCAN": 4.49, "PBEsol": 4.02, "LDA": 4.03, "HSE06": 5.72}, "lattice_constants_A": {"r²SCAN+rVV10": [5.114, 5.134, 5.093], "r²SCAN": [5.129, 5.149, 5.105], "PBEsol": [5.107, 5.128, 5.089], "LDA": [5.062, 5.081, 5.047], "HSE06": [5.122, 5.143, 5.101]}, "share_of_Hf_and_Zr_with_eight_bonds_of_those_that_vacancies_allow": {"r²SCAN+rVV10": 0.59, "r²SCAN": 0.55, "PBEsol": 0.59, "LDA": 0.59, "HSE06": 0.55}, "what_explains_them_in_r²SCAN+rVV10": {"volume_per_cation_site_A3": 33.44, "density_g_per_cm3": 9.281, "by_element": {"Ba": {"coordination": 8.4, "bond_A": 2.622, "bader_charge_e": 1.54, "mean_born_charge_e": 2.79, "shift_against_O_pm_per_MV_per_cm": 1.37}, "Hf": {"coordination": 6.7, "bond_A": 2.138, "bader_charge_e": 2.73, "mean_born_charge_e": 5.25, "shift_against_O_pm_per_MV_per_cm": 1.53}, "Zr": {"coordination": 6.8, "bond_A": 2.155, "bader_charge_e": 2.7, "mean_born_charge_e": 5.39, "shift_against_O_pm_per_MV_per_cm": 1.85}, "O": {"coordination": 3.4, "bond_A": 2.146, "bader_charge_e": -1.36, "mean_born_charge_e": -2.65}}, "largest_shear_stress_that_the_held_shape_leaves_GPa": 1.5, "anions'_mean_tetragonal_shift_along_a_b_c_A": [0.15, 0.16, 0.03], "vacancies'_and_guest_anions'_sites": [{"what": "anion vacancy", "bonded_sites": ["Ba", "Hf", "Hf", "Hf"], "nearest_dopant_A": 2.1}], "effective_polar_frequency_per_cm": 231, "ions'_part_of_the_permittivity_33": {"linear": 39.9, "between fields of ±1 MV/cm": 39.7}}}, "monoclinic (P2₁/c)": {"mean_static_permittivity": {"r²SCAN+rVV10": 18.2, "r²SCAN": 18.7, "PBEsol": 19.2, "LDA": 18.2, "HSE06": 18.0}, "static_permittivity's_principal_values": {"r²SCAN+rVV10": [15.1, 19.4, 20.2], "r²SCAN": [15.6, 19.8, 20.6], "PBEsol": [15.9, 20.4, 21.4], "LDA": [15.0, 19.3, 20.4], "HSE06": [15.3, 18.9, 19.7]}, "mean_optical_permittivity": {"r²SCAN+rVV10": 4.65, "r²SCAN": 4.61, "PBEsol": 5.03, "LDA": 5.06, "HSE06": 4.31}, "Hill_bulk_and_shear_moduli_GPa": {"r²SCAN+rVV10": [174, 97]}, "gap_eV": {"r²SCAN+rVV10": 4.35, "r²SCAN": 4.34, "PBEsol": 3.79, "LDA": 3.78, "HSE06": 5.46}, "lattice_constants_A": {"r²SCAN+rVV10": [5.272, 5.099, 5.223], "r²SCAN": [5.308, 5.125, 5.222], "PBEsol": [5.283, 5.106, 5.212], "LDA": [5.227, 5.058, 5.177], "HSE06": [5.315, 5.137, 5.209]}, "what_explains_them_in_r²SCAN+rVV10": {"angles_deg": [90.0, 90.0, 98.9], "volume_per_cation_site_A3": 34.68, "density_g_per_cm3": 8.949, "by_element": {"Ba": {"coordination": 5.8, "bond_A": 2.543, "bader_charge_e": 1.53, "mean_born_charge_e": 2.88, "shift_against_O_pm_per_MV_per_cm": 0.61}, "Hf": {"coordination": 6.7, "bond_A": 2.125, "bader_charge_e": 2.72, "mean_born_charge_e": 5.15, "shift_against_O_pm_per_MV_per_cm": 0.53}, "Zr": {"coordination": 6.6, "bond_A": 2.137, "bader_charge_e": 2.68, "mean_born_charge_e": 5.21, "shift_against_O_pm_per_MV_per_cm": 0.55}, "O": {"coordination": 3.4, "bond_A": 2.13, "bader_charge_e": -1.36, "mean_born_charge_e": -2.59}}, "largest_shear_stress_that_the_held_shape_leaves_GPa": 0.4, "vacancies'_and_guest_anions'_sites": [{"what": "anion vacancy", "bonded_sites": ["Ba", "Hf", "Zr"], "nearest_dopant_A": 2.1}], "effective_polar_frequency_per_cm": 339, "ions'_part_of_the_permittivity_33": {"linear": 14.6, "between fields of ±1 MV/cm": 14.6}}}}, "changes": {"from": "Hf0.75Zr0.25O2, stress-free", "the polar phase's mean static permittivity": {"r²SCAN+rVV10": 0.3, "r²SCAN": 0.4, "PBEsol": 0.3, "LDA": 0.3, "HSE06": 0.5, "methods_agree_on_the_sign": "yes"}, "the polar phase's e33, in C/m²": {"r²SCAN+rVV10": -0.03, "r²SCAN": -0.02, "PBEsol": -0.02, "LDA": -0.08, "HSE06": 0.0, "methods_agree_on_the_sign": "too close to tell"}, "the polar phase's d33 with its plane clamped, in pm/V": {"r²SCAN+rVV10": -0.4, "r²SCAN": -0.31, "PBEsol": -0.35, "LDA": -0.53, "HSE06": -0.25, "methods_agree_on_the_sign": "yes"}, "the tetragonal phase's mean static permittivity": {"r²SCAN+rVV10": -33.7, "r²SCAN": -58.9, "PBEsol": -35.1, "LDA": -15.5, "HSE06": -35.0, "methods_agree_on_the_sign": "yes"}, "the monoclinic phase's mean static permittivity": {"r²SCAN+rVV10": 0.3, "r²SCAN": 0.5, "PBEsol": 0.4, "LDA": 0.2, "HSE06": 0.5, "methods_agree_on_the_sign": "too close to tell"}}, "r²SCAN+rVV10_structure_of_the_polar_phase": {"cell_A": [[10.526, 0.0, 0.0], [0.0, 10.058, 0.0], [0.0, 0.0, 10.16]], "fractional_positions": {"Ba": "0.0081 0.0331 0.0110", "Hf": "0.9802 0.9889 0.5014; 0.0139 0.7564 0.2494; 0.9809 0.4958 0.5019; 0.0158 0.2606 0.7387; 0.7629 0.9864 0.2506; 0.7380 0.7612 0.0023; 0.7326 0.7579 0.5002; 0.7641 0.4915 0.2477; 0.7278 0.2553 0.4974; 0.4825 0.9869 0.9994; 0.5177 0.7570 0.7509; 0.5155 0.7569 0.2497; 0.4878 0.4943 0.9990; 0.4827 0.4905 0.4973; 0.5166 0.2569 0.7470; 0.5132 0.2562 0.2492; 0.2646 0.9847 0.7523; 0.2649 0.9852 0.2543; 0.2354 0.7541 0.9996; 0.2294 0.7574 0.5003; 0.2648 0.4901 0.2468; 0.2533 0.2632 0.9869; 0.2355 0.2556 0.4964", "Zr": "0.0129 0.7607 0.7554; 0.9838 0.4835 0.9983; 0.0101 0.2654 0.2714; 0.7667 0.9882 0.7482; 0.7646 0.4890 0.7511; 0.7268 0.2558 0.0001; 0.4814 0.9877 0.5009; 0.2656 0.4938 0.7451", "O": "0.8639 0.8516 0.8722; 0.8805 0.8508 0.6232; 0.8667 0.8535 0.3786; 0.8727 0.8399 0.1337; 0.9340 0.5830 0.8195; 0.8151 0.5894 0.5691; 0.9315 0.5857 0.3198; 0.8133 0.5808 0.0654; 0.8685 0.3438 0.8741; 0.8812 0.3553 0.6221; 0.8622 0.3558 0.3779; 0.8869 0.3454 0.1270; 0.9313 0.0890 0.7752; 0.8081 0.0825 0.5497; 0.9356 0.0843 0.3057; 0.7905 0.0910 0.0762; 0.6148 0.8932 0.8779; 0.6305 0.8911 0.6251; 0.6147 0.8907 0.3752; 0.6289 0.8938 0.1263; 0.6831 0.6586 0.8190; 0.5649 0.6575 0.5688; 0.6818 0.6568 0.3197; 0.5671 0.6595 0.0710; 0.6149 0.3945 0.8731; 0.6314 0.3921 0.6235; 0.6136 0.3929 0.3736; 0.6318 0.3929 0.1256; 0.6786 0.1578 0.8172; 0.5625 0.1576 0.5698; 0.6779 0.1585 0.3183; 0.5486 0.1622 0.0664; 0.3703 0.8516 0.8765; 0.3798 0.8526 0.6275; 0.3654 0.8497 0.3763; 0.3859 0.8559 0.1256; 0.4337 0.5908 0.8204; 0.3168 0.5894 0.5668; 0.4306 0.5856 0.3152; 0.3153 0.5832 0.0680; 0.3728 0.3577 0.8678; 0.3840 0.3524 0.6193; 0.3634 0.3530 0.3693; 0.3857 0.3563 0.1203; 0.4255 0.0927 0.8238; 0.3120 0.0877 0.5708; 0.4297 0.0874 0.3192; 0.2914 0.0852 0.0687; 0.1295 0.8822 0.8709; 0.1288 0.8968 0.6245; 0.1141 0.8927 0.3776; 0.1453 0.8705 0.1372; 0.1809 0.6518 0.8230; 0.0665 0.6584 0.5733; 0.1820 0.6542 0.3250; 0.0697 0.6435 0.0767; 0.1214 0.3890 0.8748; 0.1343 0.3920 0.6221; 0.1171 0.3999 0.3765; 0.1322 0.3541 0.1221; 0.1749 0.1532 0.8259; 0.0617 0.1670 0.5518; 0.1797 0.1567 0.3156"}}, "notes_on_the_results": {"doubts": ["In every method the tetragonal cell has distorted with the cell's own period, and only 55 to 59% of the Hf and Zr that could have eight bonds keep them. That can halve its permittivity."]}, "run_times": ["one phase's search with PET-MAD, and its r²SCAN+rVV10 relaxations in our DFT code, 6 runs (95 atoms): 392 to 2,722 s each on 8 vCPUs (AMD EPYC, Intel Xeon).", "r²SCAN+rVV10 relaxations and responses to fields and strains, for 3 phases, in our DFT code (95 atoms): 6,625 s on 16 vCPUs (Intel Xeon).", "the phases relaxed again in r²SCAN, in our DFT code, with steps from PET-MAD (95 atoms): 192 s on 8 vCPUs (Intel Xeon).", "r²SCAN relaxations and responses to fields and strains, for 3 phases, in our DFT code (95 atoms): 3,408 s on 16 vCPUs (Intel Xeon).", "the phases relaxed again in PBEsol, in our DFT code, with steps from PET-MAD (95 atoms): 177 s on 8 vCPUs (Intel Xeon).", "PBEsol relaxations and responses to fields and strains, for 3 phases, in our DFT code (95 atoms): 2,367 s on 16 vCPUs (Intel Xeon).", "the phases relaxed again in LDA, in our DFT code, with steps from PET-MAD (95 atoms): 255 s on 8 vCPUs (Intel Xeon).", "LDA relaxations and responses to fields and strains, for 3 phases, in our DFT code (95 atoms): 1,250 s on 16 vCPUs (AMD EPYC).", "HSE06 relaxations and responses to fields and strains, for 3 phases, in our DFT code (95 atoms): 521 s on one H100."]}